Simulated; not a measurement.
{"formula": "CaLaCu", "space_group": "I4mm", "property": "relaxed structure and formation energy", "method": {"name": "r²SCAN+rVV10", "program": "dft", "known_error": "On layered crystals in our tests, it missed measured formation enthalpies by 0.08 eV per atom and volumes by 1.9% on average. Its competing phases and elements may have used any of our builds. Put on one zero, their energies agreed within 0.13 meV per atom in nine of ten, but about one magnetic run in fifty ended in another state."}, "notes": ["A learned potential took the relaxation's first steps, and DFT finished it. No distortion of lower symmetry was looked for, except any that an order of spins or orbitals brings, so the crystal may be unstable against one.", "The hull is built from a list of measured and predicted phases of these elements, in the same method. Most of those were relaxed by a learned potential and then loosely by DFT, which in a few left the potential's cell as it was.", "In our tests the cohesive energies of 22 transition metals missed by 0.4 eV per atom on average, and a compound carries its elements' errors in proportion.", "The states at the Fermi level are averaged over about 0.1 eV.", "The formation energy is relative to fcc Ca, double hcp La and fcc Cu."], "caution": "Some of these results are doubtful; see the notes after them.", "values": {"formation_energy_eV_per_atom": -0.012, "energy_above_hull_meV_per_atom": 86, "cohesive_energy_eV_per_atom": 3.54, "band_gap_eV": 0.0, "states_at_fermi_level_per_eV_per_atom": 0.98, "unenhanced_sommerfeld_coefficient_mJ_per_K2_per_mol_of_atoms": 2.3, "density_g_per_cm3": 4.67, "volume_Å3_per_atom": 28.74, "magnetic_order": "ferromagnetic", "kind_of_order_is_decided_in_this_method": true, "net_moment_μB_per_formula_unit": 0.48, "dimensions_of_bonding": 2, "is_polar": true, "nearest_neighbours_Å": {"La–Cu": 3.04, "Ca–Cu": 3.1}, "neighbours": {"Ca": "4 Cu at 3.10 Å, 1 La at 3.47 Å and 4 Ca at 3.58 Å", "La": "4 Cu at 3.04 Å, 1 Ca at 3.47 Å and 4 La at 3.58 Å", "Cu": "4 La at 3.04 Å and 4 Ca at 3.10 Å"}, "shortest_distances_of_other_pairs_Å": {"Cu–Cu": 3.58}, "lowest_mixture_of_other_formulas": [{"formula": "LaCu", "space_group": "Pnma", "share_of_atoms": 0.667, "formation_energy_eV_per_atom": -0.147, "structure_is_from": "the Materials Project"}, {"formula": "Ca", "share_of_atoms": 0.333}], "energy_above_that_mixture_meV_per_atom": 86}, "structure": {"cell": {"a": 3.584, "c": 13.421}, "sites": [["Ca", "2a", 0, 0, 0], ["La", "2a", 0, 0, 0.2589], ["Cu", "2a", 0, 0, 0.6334]], "relaxed_in": "r²SCAN+rVV10", "before_relaxation": {"source": "a calculated one from the Alexandria database", "space_group": "I4mm", "cell": {"a": 3.607, "c": 13.436}, "sites": [["Ca", "2a", 0, 0, 0], ["La", "2a", 0, 0, 0.2643], ["Cu", "2a", 0, 0, 0.6344]]}}, "notes_on_the_results": {"notes": ["The strongest bonds, judged by their lengths, form layers, and the shortest contact between those is Ca–La at 4.11 Å.", "Another structure of this formula, one from Alexandria in space group Cmcm, lies 57 meV per atom below the crystal. That structure has a formation energy of −0.069 eV per atom and 30.4 Å³ per atom, and is listed with 6 atoms in its primitive cell. On its own mesh of k-points, that structure's gap is zero in r²SCAN+rVV10.", "DFT often gives a metal weak moments that the real one lacks, so this one's may not be real."]}, "run_times": {"relaxation_and_ground_state": ["The learned potential PET-MAD, first guess at the structure, which DFT may not use (3 atoms): 14 s on 4 vCPUs (Intel Xeon).", "r²SCAN+rVV10 single point, 7 runs: from 5 s (3 atoms, 400 k-points, light settings) to 45 s (6 atoms, 200 k-points, spin-polarised, light settings) on 4 vCPUs, summing to 1.8 min.", "r²SCAN+rVV10 single point (6 atoms, 288 k-points, spin-polarised, light settings): 56 s on 16 vCPUs (AMD EPYC).", "r²SCAN+rVV10 relaxation (3 atoms, 512 k-points, spin-polarised, 5 steps): 20 s on 4 vCPUs (AMD EPYC).", "r²SCAN+rVV10 relaxation, 2 runs (3 atoms, 2,700 k-points, 5 steps): 10 s and 29 s (spin-polarised) on 16 vCPUs (AMD EPYC).", "r²SCAN+rVV10 single point with band energies (3 atoms, 2,700 k-points, bands at 223 k-points, spin-polarised): 32 s on 16 vCPUs (Intel Xeon).", "Together these used 43 vCPU-minutes."]}}